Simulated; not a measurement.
{"formula": "Sr2Ru2As2N", "space_group": "C2/m", "property": "Mössbauer parameters", "of": {"nucleus": "99Ru"}, "method": {"name": "r²SCAN", "program": "dft", "known_error": "In our tests its isomer shifts missed 11 measured ones by 0.06 mm/s on average, of a range of 1.9."}, "notes": ["The parameters are for atoms at rest. Velocities are for the γ ray of 89.4 keV. The coupling is eQVzz, for the excited level's tabulated quadrupole moment Q of +231 mb (Stone, IAEA, INDC(NDS)-0833, 2021).", "The isomer shift is against Ru metal, from the density at the nucleus by a straight line that is fitted to the measured shifts of 11 sites. Four of those are complex ions, which we calculated in salts of our own choice. We haven't compared this nucleus's calculated couplings with measured ones."], "values": {"sites": {"Ru": {"isomer_shift_mm_per_s": -0.34, "quadrupole_coupling_mm_per_s": 0.18, "Vzz_1e21_V_per_m2": 2.36, "asymmetry": 0.65, "Vzz_axis": "at 23° to its shortest bond (to N)"}}}, "structure": {"cell": {"a": 11.493, "b": 4.018, "c": 7.217, "beta": 123.75}, "sites": [["Sr", "4i", 0.4411, 0, 0.6969], ["Ru", "4i", 0.1826, 0, 0.0639], ["As", "4i", 0.1851, 0, 0.728], ["N", "2a", 0, 0, 0]], "relaxed_in": "r²SCAN", "starting_structure": "a calculated one from the Alexandria database"}, "ground_state": {"method": "r²SCAN", "program": "dft", "energy_above_hull_meV_per_atom": 0, "magnetic_order": "none"}, "notes_on_the_results": {"notes": ["By Löwdin's projections, Ru's d orbitals hold 7.25 electrons, and dxy + dx²−y² − (dxz + dyz)/2 − dz² is +0.30, with z along the axis of Vzz. These counts move charge from anions to cations, so they compare only between sites with like neighbours, and to about 0.03 electron. A positive imbalance makes Vzz more positive, but uneven p orbitals, which aren't counted, often outweigh it."]}, "run_times": {"this_property": ["r²SCAN single point with electric field gradients, 2 runs (7 atoms): 18 s (1,536 k-points) and 34 s (3,267 k-points) on 16 vCPUs (AMD EPYC).", "r²SCAN single point (7 atoms, 672 k-points): 12 s on 16 vCPUs (AMD EPYC).", "Together these used 17 vCPU-minutes."]}}